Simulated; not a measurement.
{"formula": "BiCr2TaO8", "space_group": "Cmmm", "property": "refractive index and optical absorption", "method": {"name": "r²SCAN+U by independent particles, moved to HSE06's gap, without excitons, local fields, phonons or spin–orbit coupling", "program": "dft", "known_error": "We have no test on magnets, and in our tests on 54 other crystals with direct gaps over 1.2 eV, it missed the refractive index measured below the gap by 3% on average."}, "notes": ["HSE06 can hold up moments and open a false gap in a compound that is really a metal, as many with one d electron or a mixed valence are.", "The onsets share the error of HSE06's gap. In our tests on 44 magnetic insulators of 3d metals, HSE06 missed the measured gap, mostly an edge of absorption, by 0.7 eV on average, and was usually too wide.", "The remaining notes are on the crystal's structure and ground state.", "In our tests on oxides, the gap in r²SCAN with a U missed measured ones by 0.5 eV on average, and was about as often too wide as too narrow.", "r²SCAN+U can choose the wrong magnetic order, or give one to a crystal that really has none."], "caution": "Some of these results are doubtful; see the notes after them.", "structure": {"cell": {"a": 6.494, "b": 6.612, "c": 6.325}, "sites": [["Bi", "2a", 0, 0, 0], ["Cr", "4l", 0, 0.5, 0.259], ["Ta", "2d", 0, 0, 0.5], ["O", "4g", 0.3167, 0, 0], ["O", "4h", 0.3047, 0, 0.5], ["O", "8n", 0, 0.201, 0.266]], "relaxed_in": "r²SCAN+U (U = 1 eV on Cr)", "starting_structure": "a calculated one from the Alexandria database"}, "values": {"refractive_index_at_long_wavelengths": 2.45, "electronic_permittivity": 6.0, "refractive_index_at_589_nm": 2.73, "refractive_index_at_589_nm_by_polarisation": {"along a": 2.85, "along b": 2.35, "along c": 2.96}, "birefringence_at_long_wavelengths": 0.239, "birefringence_at_589_nm": 0.608, "abbe_number": null, "onset_of_direct_absorption_at_1_per_μm_eV": 1.63, "onset_above_band_gap_eV": 0.31, "onset_of_direct_absorption_at_10_per_μm_eV": 2.4, "direct_absorption_at_589_nm_per_μm": 2.9, "efficiency_of_an_ideal_solar_cell_0.5_μm_thick_by_direct_absorption_percent": 22.6}, "ground_state": {"method": "r²SCAN+U", "program": "dft", "energy_above_hull_meV_per_atom": 116, "magnetic_order": "antiferromagnetic"}, "notes_on_the_results": {"notes": ["Every transition is moved up by 1.10 eV, which makes the least direct gap 1.32 eV, as in HSE06. That is also its band gap.", "The transition across r²SCAN+U's least direct gap is forbidden or nearly so: its Kane energy 2|p|²/m is under 0.01 eV. No transition at that point up to 3.0 eV higher has a mean Kane energy of 1 eV.", "Direct absorption that is under 1 per μm, but can still matter in a thick piece, begins at the least direct gap of 1.32 eV.", "Some polarisation reaches 1 per μm at 1.55 eV, and at 1.92 eV all of them do, a spread of 0.37 eV. By axis, it is first reached at 1.83 eV along a, 1.55 eV along b and 1.92 eV along c.", "Up to 8 eV, the mean ε₂, smoothed by 0.1 eV, has peaks of 3.8 at 2.8 eV, 6.0 at 5.9 eV and 6.4 at 6.6 eV.", "Light of 589 nm lies above the direct gap, so the index there is the real part of a complex one, which we haven't tested and which can change fast with the wavelength. The mean index rises by 0.1154 from 656 to 486 nm, for an Abbe number of 15.0, which doesn't count, since the crystal absorbs at or near those wavelengths.", "Sunlight (AM1.5G) offers 35.4 mA/cm² above the band gap of 1.32 eV, of which a film 500 nm thick on a mirror, with no reflection at its front, absorbs 24.2. With only the radiative loss of a perfect absorber with that gap, a film's efficiency would be 22.6%. That is as uncertain as the absorption near the edge.", "The shift exceeds the gap that it corrects, so the strength of the absorption near the edge is uncertain. Where that absorption is strong, the index is uncertain too, even at long wavelengths. In a magnet one shift for all transitions is crude, and those within an ion's own shell, which colour many such crystals, are missing. If p, d or f levels of Bi form a band edge, spin–orbit coupling mixes them, which can brighten a weak or forbidden transition, though not one that parity forbids, and can shrink the spread between polarisations."]}, "run_times": {"this_property": ["HSE06 single point with band energies (24 atoms, 32 k-points, bands at 3 k-points, spin-polarised): 51 s on 16 vCPUs (AMD EPYC).", "r²SCAN+U single point with independent-particle optics (24 atoms, 392 k-points, 196-point k-mesh for the optics, 197 bands, k·p interpolation between the k-points, spin-polarised): 1.8 min on 16 vCPUs (AMD EPYC).", "r²SCAN+U single point with independent-particle optics (24 atoms, 392 k-points, 1 k-point for the optics, 58 empty bands, spin-polarised): 46 s on 16 vCPUs (AMD EPYC).", "Together these used 55 vCPU-minutes."]}}